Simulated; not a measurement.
{"formula": "Li3Nd2PmSe6", "space_group": "C2/m", "property": "refractive index and optical absorption", "method": {"name": "r²SCAN by independent particles, moved to HSE06's gap, without excitons, local fields, phonons or spin–orbit coupling", "program": "our DFT code", "known_error": "We have no test with 4f electrons held in the core, and in our tests on 54 other crystals with direct gaps over 1.2 eV, it missed the refractive index measured below the gap by 3% on average."}, "notes": ["The 4f electrons of Nd and Pm are held in the core, so every transition from or to them is missing, and the real crystal can absorb light below these onsets.", "The onsets share the error of HSE06's gap. In our tests on six semiconductors with 4f electrons in the core, HSE06's gap was narrower than the measured one, mostly an edge of absorption, by 0.35 eV on average and by up to 0.6.", "Coordinates of k are in the reciprocal axes of the conventional cell.", "The remaining notes are on the crystal's structure and ground state.", "Nd and Pm are calculated as trivalent, with their 4f electrons held in the core, so those moments and levels are left out. Their PAW files are pslibrary's, regenerated with an added f projector that was set by agreement with VASP.", "The gap in r²SCAN is typically 20 to 30% too narrow, by our tests."], "structure": {"cell": {"a": 7.258, "b": 12.572, "c": 6.968, "beta": 110.31}, "sites": [["Li", "2a", 0, 0, 0], ["Li", "4g", 0, 0.3344, 0], ["Nd", "4h", 0, 0.1668, 0.5], ["Pm", "2d", 0, 0.5, 0.5], ["Se", "4i", 0.2542, 0, 0.7573], ["Se", "8j", 0.2483, 0.1658, 0.2423]], "relaxed_in": "r²SCAN", "starting_structure": "a calculated one from the Alexandria database"}, "values": {"refractive_index_at_long_wavelengths": 2.5, "electronic_permittivity": 6.24, "refractive_index_at_589_nm": 2.7, "refractive_index_at_589_nm_by_polarisation": {"perpendicular to the ab plane": 2.61, "along a": 2.75, "along b": 2.75}, "birefringence_at_long_wavelengths": 0.107, "birefringence_at_589_nm": 0.141, "abbe_number": null, "onset_of_direct_absorption_at_1_per_μm_eV": 3.12, "onset_above_band_gap_eV": 0.99, "onset_of_direct_absorption_at_10_per_μm_eV": 3.2, "direct_absorption_at_589_nm_per_μm": 0, "efficiency_of_an_ideal_solar_cell_0.5_μm_thick_by_direct_absorption_percent": 2.1}, "ground_state": {"method": "r²SCAN", "program": "our DFT code", "energy_above_hull_meV_per_atom": 0, "magnetic_order_without_4f_moments": "none"}, "notes_on_the_results": {"notes": ["Every transition is moved up by 0.43 eV, which makes the least direct gap 2.69 eV, as in HSE06. The band gap in HSE06 is 2.13 eV, and without phonons nothing is absorbed between the two.", "The transition across r²SCAN's least direct gap, at the zone-boundary point k = (0.5, 0.5, −0.5), is forbidden or nearly so: its Kane energy 2|p|²/m is under 0.01 eV. The first transition at that point whose mean Kane energy is 1 eV or more lies 0.46 eV higher.", "Direct absorption that is under 1 per μm, but can still matter in a thick piece, begins at the least direct gap of 2.69 eV.", "The polarisations' onsets lie close together: their spread, from where one reaches 1 per μm to where all do, is 0.02 eV.", "Up to 10 eV, the mean ε₂, smoothed by 0.1 eV, has peaks of 11 at 3.8 eV and 12 at 6.1 eV.", "The mean index rises by 0.1965 from 656 to 486 nm, for an Abbe number of 8.7, which doesn't count, since the crystal absorbs at or near those wavelengths.", "Sunlight (AM1.5G) offers 11.9 mA/cm² above the band gap of 2.13 eV, of which a film 500 nm thick on a mirror, with no reflection at its front, absorbs 1.3 by direct transitions. With only the radiative loss of a perfect absorber with that gap, a film's efficiency would be 2.1%. With so indirect a gap a real film also absorbs with a phonon's help, as silicon does, and could be far more efficient."]}, "run_times": {"this_property": ["Our DFT code, HSE06 single point with band energies (12 atoms, 36 k-points, bands at 3 k-points): 77 s on 16 vCPUs (AMD EPYC).", "Our DFT code, r²SCAN single point with independent-particle optics (12 atoms, 4×4×4 k-mesh, 139 bands, k·p interpolation between the k-points): 3.0 min on 4 vCPUs (Intel Xeon).", "Our DFT code, r²SCAN single point with independent-particle optics (12 atoms, 4×4×4 k-mesh, 1 k-point for the optics, 37 empty bands): 38 s on 4 vCPUs (Intel Xeon).", "Together these used 35 vCPU-minutes."]}}